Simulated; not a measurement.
{"formula": "Sc3Mg2Hf2", "space_group": "Cmmm", "property": "relaxed structure and formation energy", "method": {"name": "r²SCAN", "program": "dft", "known_error": "On alloys and other crystals with few anions or none in our tests, it missed measured formation enthalpies by 0.05 eV per atom and volumes by 1.5% on average. Its competing phases and elements may have used any of our builds. Put on one zero, their energies agreed within 0.13 meV per atom in nine of ten, but about one magnetic run in fifty ended in another state."}, "notes": ["A learned potential took the relaxation's first steps, and DFT finished it. No distortion of lower symmetry was looked for, except any that an order of spins or orbitals brings, so the crystal may be unstable against one.", "The values with spin–orbit coupling rest on a further run, with no atom moved. All the others leave it out.", "The hull is built from a list of measured and predicted phases of these elements, in the same method. Most of those were relaxed by a learned potential and then loosely by DFT, which in a few left the potential's cell as it was.", "In our tests the cohesive energies of 22 transition metals missed by 0.4 eV per atom on average, and a compound carries its elements' errors in proportion.", "The states at the Fermi level are averaged over about 0.1 eV.", "A label such as Sc1 counts that element's sites, in the structure's order.", "The formation energy is relative to hcp Sc (ferromagnetic in r²SCAN, unlike the real metal; the moments lower that metal by about 40 meV per Sc atom), hcp Mg and hcp Hf.", "Our list of phases has no other structure of this formula, so none was compared."], "structure": {"cell": {"a": 4.951, "b": 21.218, "c": 3.129}, "sites": [["Sc", "2a", 0, 0, 0], ["Sc", "4i", 0, 0.1523, 0], ["Mg", "4j", 0, 0.4268, 0.5], ["Hf", "4j", 0, 0.2794, 0.5]], "relaxed_in": "r²SCAN", "before_relaxation": {"source": "a calculated one from the Alexandria database", "space_group": "Cmmm", "cell": {"a": 4.955, "b": 21.277, "c": 3.127}, "sites": [["Sc", "2a", 0, 0, 0], ["Sc", "4i", 0, 0.1526, 0], ["Mg", "4j", 0, 0.4271, 0.5], ["Hf", "4j", 0, 0.2797, 0.5]]}}, "values": {"formation_energy_eV_per_atom": 0.042, "energy_above_hull_meV_per_atom": 68, "cohesive_energy_eV_per_atom": 3.99, "band_gap_eV": 0.0, "states_at_fermi_level_per_eV_per_atom": 0.64, "unenhanced_sommerfeld_coefficient_mJ_per_K2_per_mol_of_atoms": 1.5, "density_g_per_cm3": 5.46, "volume_Å3_per_atom": 23.48, "magnetic_order": "none", "formation_energy_with_spin_orbit_eV_per_atom": 0.043, "band_gap_with_spin_orbit_eV": 0.0, "states_at_fermi_level_with_spin_orbit_per_eV_per_atom": 0.66, "dimensions_of_bonding": 3, "is_polar": false, "nearest_neighbours_Å": {"Hf–Hf": 2.77, "Mg–Mg": 3.1, "Sc–Hf": 3.12, "Sc–Sc": 3.13}, "neighbours": {"Sc1": "4 Sc (2 at 3.13 and 2 at 3.23 Å) and 8 Mg at 3.31 Å [cuboctahedron]", "Sc2": "6 Hf (2 at 3.12 and 4 at 3.27 Å), 3 Sc (2 at 3.13 and 1 at 3.23 Å) and 4 Mg at 3.38 Å", "Mg": "3 Mg (1 at 3.10 and 2 at 3.13 Å), 1 Hf at 3.13 Å and 8 Sc (4 at 3.31 and 4 at 3.38 Å) [cuboctahedron]", "Hf": "4 Hf (2 at 2.77 and 2 at 3.13 Å, the nearest two 127° apart), 6 Sc (2 at 3.12 and 4 at 3.27 Å) and 1 Mg at 3.13 Å"}, "lowest_mixture_of_other_formulas": [{"formula": "Sc4Mg3", "space_group": "I4/mmm", "share_of_atoms": 0.6, "formation_energy_eV_per_atom": -0.036, "structure_is_from": "Alexandria"}, {"formula": "ScHf5", "space_group": "P-62m", "share_of_atoms": 0.343, "formation_energy_eV_per_atom": -0.006, "structure_is_from": "the Materials Project"}, {"formula": "ScMg", "space_group": "Pm-3m", "share_of_atoms": 0.057, "formation_energy_eV_per_atom": -0.039, "structure_is_from": "the Materials Project"}], "energy_above_that_mixture_meV_per_atom": 68}, "notes_on_the_results": {"notes": ["No lower state came from starting with parallel or opposed spins."]}, "run_times": {"relaxation_and_ground_state": ["The learned potential PET-MAD, first guess at the structure, which DFT may not use (7 atoms): 13 s on 4 vCPUs (AMD EPYC).", "r²SCAN single point, 10 runs: from 7 s (7 atoms, 192 k-points, light settings) to 57 s (14 atoms, 96 k-points, spin-polarised, light settings) on 4 vCPUs, summing to 3.6 min.", "r²SCAN single point, 3 runs (14 atoms, spin-polarised, light settings): from 8 s (120 k-points) to 16 s (144 k-points) on 16 vCPUs (AMD EPYC), summing to 40 s.", "r²SCAN relaxation (7 atoms, 224 k-points, 5 steps): 9 s on 16 vCPUs (AMD EPYC).", "r²SCAN single point with band energies (7 atoms, 256 k-points, bands at 233 k-points): 12 s on 16 vCPUs (AMD EPYC).", "r²SCAN single point with density of states (7 atoms, 140 k-points, 1,120-point k-mesh for the density of states): 22 s on 4 vCPUs (Intel Xeon).", "r²SCAN+SOC single point with density of states (7 atoms, 140 k-points, 1,120-point k-mesh for the density of states): 16 s on 16 vCPUs (AMD EPYC).", "Together these used 37 vCPU-minutes."]}}